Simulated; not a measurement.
{"formula": "LaN", "space_group": "Pmmn", "property": "Bader charges", "method": {"name": "r²SCAN, with Bader's analysis of the density", "program": "our DFT code", "known_error": "In our tests on over 100 crystals, our DFT code's and VASP's mean charges of an element differed by 0.01 e in the median, and by about 0.3 e at most, in perchlorates, where our DFT code's match a calculation with all the electrons."}, "notes": ["A Bader charge is not an oxidation state: in a salt it's usually smaller, and in an alloy it also counts how the atoms share the space.", "Our own script averages the atoms' charges, and gives any maximum of the density on a bond between two like atoms of a non-metal or metalloid to those atoms.", "The remaining notes are on the crystal's structure and ground state.", "A real form can lie above another if it is made at high pressure or temperature. DFT can also misrank two forms, as r²SCAN puts rutile above anatase, and hcp Co above bcc."], "caution": "The crystal's structure or ground state is in some doubt; see the notes after the results.", "structure": {"origin_choice": 2, "cell": {"a": 3.761, "b": 5.29, "c": 3.759}, "sites": [["La", "2a", 0.25, 0.25, 0.2437], ["N", "2b", 0.25, 0.75, 0.2181]], "relaxed_in": "r²SCAN", "starting_structure": "a calculated one from the Alexandria database"}, "values": {"mean_charges_e": {"La": 1.81, "N": -1.81}, "mean_basin_volumes_Å3": {"La": 20.1, "N": 17.3}}, "ground_state": {"method": "r²SCAN", "program": "our DFT code", "energy_above_hull_meV_per_atom": 11, "magnetic_order": "none"}, "notes_on_the_results": {"notes": ["The remaining notes are on the crystal's structure and ground state.", "The crystal lies 11 meV per atom above another structure of this formula, one from our own calculations in space group I4mm.", "In r²SCAN, a gap as narrow as this crystal's is often half the real one, or less."]}, "run_times": {"this_property": ["Our DFT code, r²SCAN single point with Bader charges (4 atoms, 490 k-points): 4 s on 4 vCPUs (AMD EPYC)."]}}